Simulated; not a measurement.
{"property": "core-level binding energies and their shifts (XPS)", "surface": "bare MgO(100)", "species": "H2O2 (hydrogen peroxide), adsorbed whole. 2 of its O are each bonded to 1 Mg of the surface. It donates 2 hydrogen bonds.", "structure_from": "r²SCAN+rVV10 in our DFT code relaxed it, after a search with a learned potential. It's the lowest structure found in which the adsorbate stays whole, and its reactions, which may lead lower, weren't searched for. In that functional it lies at -1.07 eV from the clean slab and the free adsorbate.", "series": ["Core levels after adsorption of oxidants on bare MgO(100), changing the oxidant", "Core levels after adsorption of H2O2 on bare oxides, changing the oxide"], "slab": "The slab was cut from the bulk crystal, with 3 planes, of which the lowest is held. Its back is bare and relaxed. Here its cell has 48 Mg, 50 O and 2 H in all, on 1.41 nm², which makes 0.71 of the added species per nm².", "definition": "A binding energy is the energy that takes one electron out of that atom's core shell, with the other electrons relaxed and the nuclei held, as in the main line of an X-ray photoelectron spectrum (XPS). It counts from the clean face's vacuum level, with the substrate's own lines held where they are on the clean face, as spectra are aligned in practice. A measured spectrum counts from the sample's Fermi level, and so lies several eV lower, so it's the distances between the lines here, the substrate's included, that compare with one. A shift is this line less the other, so that a positive one is a higher binding energy. Its initial-state part is the change in the depth of the shell's Kohn–Sham level without a hole, and its final-state part is the rest, which is negative where the hole is better screened. Satellites, multiplets and vibrations are left out.", "method": "Plane-wave PAW DFT in VASP 6.6.1, in r²SCAN, HSE06 and PBEsol, all on that one structure, with a cutoff of 450 eV, real-space projectors, Gaussian smearing of 0.05 eV, the Γ point, and the Coulomb kernel cut off across the vacuum. The PAW files are Mg_GW, O and H. Each energy is the difference of two self-consistent total energies, with and without the hole (ΔSCF). The hole is spherical and has no spin, and the rest of the core is frozen. The runs have no spin. The electron leaves the slab. Our own classical correction turns the thin slab, with a hole in every cell, into a thick solid with one hole. It treats the hole as a charge in a layered dielectric (after Komsa and Pasquarello, Phys. Rev. Lett. 110, 095505, 2013), whose permittivity is the slab's own answer to a field in r²SCAN. With a hole the bands' fillings are held, with few or no empty bands, so VASP's warnings of too few bands and of their order are expected. The energy is minimised until a step gains under 3 meV, or for at most 16 steps (twice, if those still gain over 30), in PBEsol from the ground state's orbitals, and then in each other functional from the last one's. That aims at the state which grows out of the ground state, though where the hole pulls an empty level down, electrons can drift into it. Charges are Bader's, from critic2, and count the hole's own. They're only a rough guide to a shift, since a hole makes its atom's basin swell, and the border between two atoms of one element moves easily. So a species' gain of Bader electrons overstates what the hole draws from the slab, most of all where its atom is bonded to the surface. A bond here is a distance within about 0.4 Å of the sum of two covalent radii.", "scale": "The calculation gives only differences, so each functional is made to match one measured line of each element, which no shift depends on: O 1s at 539.9 eV in H2O gas (as given by Ozaki et al., 2016); Mg 2p3/2 at 49.5 eV from the Fermi level in magnesium (as given by the X-Ray Data Booklet), with HSE06 made to match r²SCAN on MgCp2 gas instead. ", "known_errors": "Our lab check was on OH, water and small molecules on oxides, half of them on TiO₂. r²SCAN missed 14 measured shifts between two lines of one element in one sample by 0.30 eV on average, or 11% of their mean size (HSE06 by 0.31 eV and PBEsol by 0.29 eV), and by 1.1 at most, and had the right sign in 14 of the 14 of 0.2 eV or more. It missed 4 distances between lines of unlike elements by 0.34 eV on average, or 0.16% (HSE06 by 0.26 eV and PBEsol by 0.53 eV), and by 0.5 at most. That met our own marks. The scale of Mg is set in a metallic crystal, and carries over to other materials less well. On such scales r²SCAN's binding energies of gases were off from measurements by -0.1 to +0.1 eV for Sn, -1.2 to -0.3 eV for Ti, -1.1 to -0.3 eV for Cr, +0.3 to +0.4 eV for Fe and +0.2 to +0.9 eV for Co (at most 0.3%), and no other element was tested. A distance between such a line and another element's has that error too, and shifts between like compounds should be surer. On the molecules by which we chose the PAW files, r²SCAN's shifts differed on average from those of all-electron PySCF, whose whole core relaxes, by 0.03 eV for O (2%; 8 molecules; 0.05 eV in the final-state part alone) and 0.29 eV for Mg (12%; 4 molecules; 0.07 eV in the final-state part alone). In tests on a few insulators and semiconductors, a line moved by 0.03 eV on average and 0.16 at most with the holes twice as far apart, at the same coverage (21 holes, in PBEsol); by 0.03 eV on average and 0.10 at most with a thicker slab (9 holes, in PBEsol); by 0.01 eV on average and 0.08 at most with a finer k-mesh (15 holes, in PBEsol); by 0.03 eV on average and 0.13 at most with a cutoff of 600 eV and exact projectors (9 holes, in r²SCAN). Between our thin slabs of one compound, the distance of the substrate's own lines from each other varies by up to about 0.4 eV (0.7 in SrTiO₃). No shift of a surface species from a free molecule was checked against measurements, and such a one also has the error of the face's vacuum level. The lines are for this coverage, and include the field of the species in the other cells. In three PBEsol tests outside metals, a quarter of the coverage moved a line by 0.14 to 0.37 eV, or 14 to 27% of the species' change to the vacuum level. A line also depends on its structure: bonds 0.02 Å shorter moved one molecule's Hf 4f by 0.22 eV.", "substrate": {"about": "Its own lines are of a hole on one atom near the clean slab's middle, which is only 2 Å under its outermost atoms, moved by their initial-state shifts to the mean of that element's atoms there.", "binding_energy_eV": {"Mg 2p3/2": {"r²SCAN": 53.14, "HSE06": 53.14, "PBEsol": 53.01}, "O 1s": {"r²SCAN": 533.87, "HSE06": 533.69, "PBEsol": 534.04}}, "electronic_permittivity_in_the_slab's_middle_in_r²SCAN": 3.2, "change_of_the_vacuum_level_from_the_clean_face's_in_r²SCAN_eV": 0.54}, "lines": [{"line": "O 1s", "atom": "O1", "which_is": "O in H2O2, bonded to H and O, and to Mg of the surface", "atoms_like_it_with_itself": 2, "bond_lengths_ang": {"H": [1.02], "O": [1.47], "surface Mg": [2.35]}, "hydrogen_bonds": ["donated to O, 1.57 Å from the H"], "height_over_the_clean_face's_outermost_heavy_atom_ang": 2.1, "doubt": "Its energy was slow to settle, probably as electrons drifted into a level that the hole pulls down. So every functional's value may include some or all of that transfer, and a measured line may be split, or lie higher. ", "binding_energy_eV": {"r²SCAN": 537.65, "HSE06": 537.79, "PBEsol": 537.71}, "shifts": [{"from": "the substrate's own line", "eV": {"r²SCAN": 3.78, "HSE06": 4.1, "PBEsol": 3.67}, "initial-state_part_in_r²SCAN_eV": 3.24, "final-state_part_in_r²SCAN_eV": 0.54}, {"from": "free H2O2's O bonded to H and O", "eV": {"r²SCAN": -3.22, "HSE06": -3.1, "PBEsol": -3.26}, "initial-state_part_in_r²SCAN_eV": -0.95, "final-state_part_in_r²SCAN_eV": -2.27}], "in_r²SCAN": {"bader_charge_without_and_with_the_hole_e": [-0.72, -0.43], "species'_gain_of_bader_electrons_with_the_hole": 0.34, "correction_for_the_hole's_images_already_included_eV": 2.05}}, {"line": "Mg 2p3/2", "atom": "Mg2", "which_is": "surface Mg bonded to 5 O, and to O of the species", "atoms_like_it_with_itself": 2, "bond_lengths_ang": {"O": [2.06, 2.08, 2.13, 2.15, 2.21], "species O": [2.35]}, "height_over_the_clean_face's_outermost_heavy_atom_ang": 0.0, "binding_energy_eV": {"r²SCAN": 53.98, "HSE06": 54.04, "PBEsol": 53.82}, "shifts": [{"from": "the substrate's own line", "eV": {"r²SCAN": 0.84, "HSE06": 0.9, "PBEsol": 0.81}, "initial-state_part_in_r²SCAN_eV": 0.6, "final-state_part_in_r²SCAN_eV": 0.24}], "in_r²SCAN": {"bader_charge_without_and_with_the_hole_e": [1.68, 2.27], "correction_for_the_hole's_images_already_included_eV": 1.88}}], "agreement_of_the_functionals": {"shifts_whose_sign_they_agree_on": 3, "shifts_whose_sign_they_disagree_on": 0, "their_mean_span": "0.22 eV, or 8% of the shifts' mean size"}, "clean_face's_top_atoms'_binding_energies_in_r²SCAN_eV": ["O bonded to 5 Mg, 0.0 Å deep: 533.71", "Mg bonded to 5 O, 0.0 Å deep: 53.87"], "structure": {"about": "In Å, with z along the outward normal. The atoms with lines are numbered, and the rest of the species and the slab's nearest atoms follow.", "cell_ang": [[11.866, 0.0, 0.0], [0.0, 11.866, 0.0], [0.0, 0.0, 17.0]], "atoms": ["O1 0.00 0.00 0.00", "Mg2 0.92 0.42 -2.12", "O -1.24 0.79 0.00", "H -0.94 1.50 -0.67", "H -0.30 -0.71 -0.67", "O -0.64 -1.15 -2.14", "O -0.60 1.94 -2.14", "O 2.36 1.89 -2.15", "O 2.35 -1.09 -2.15", "O 0.86 0.40 -4.24", "Mg -2.16 0.36 -2.12", "Mg -2.12 3.39 -2.21", "Mg 0.88 -2.60 -2.21", "Mg 3.84 0.40 -2.19", "Mg 2.35 1.88 -4.27", "Mg 0.89 3.39 -2.20", "Mg 2.35 -1.09 -4.26", "Mg -0.62 1.87 -4.26", "Mg -0.62 -1.09 -4.26", "Mg -2.12 -2.60 -2.20", "O -3.58 1.88 -2.15"]}, "run_times": ["the ground state of a slab in VASP, in PBEsol and then r²SCAN and then HSE06, with its answer to a field (100 atoms): 718 s on 16 vCPUs (AMD EPYC).", "a core hole of a slab in VASP, in PBEsol and then r²SCAN and then HSE06, 2 runs (100 atoms): 258 to 472 s each on 16 vCPUs (Intel Xeon)."]}